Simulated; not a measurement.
{"formula": "YbBr2", "space_group": "Pbca", "property": "orbital make-up of the electronic states", "method": {"name": "r²SCAN+rVV10, with Löwdin's projections of the states", "program": "our DFT code", "known_error": "In our tests on 61 crystals, our DFT code and VASP agreed within 0.05 eV on a centre and 1 point on a share nine times in ten, but another choice of orbitals often changes a share by 10 to 60% of itself, and typically moves a centre by 0.1 eV, or by 0.3 for an early metal's d and 0.7 for a metal's p."}, "notes": ["Our DFT code projects the states on free atoms' orbitals, made orthogonal by Löwdin's method, and our own script averages over energy, so counts and shares are approximate.", "A shell's centre is the mean energy of the middle 80% of its filled states, over all its element's atoms, and its marks are the means around their 10% and 90% points. Its count includes its share of the bonds, so a formally empty shell has one too.", "Energies are from the valence-band top, and states are counted down to −12 eV, or −17 for Yb 5d and Br 4p. A shell may have gaps between its marks, so its centre is a mean and needn't be a level. Weight in a distant band can pull a mark far out, and the centre too.", "The shares of the highest filled and the lowest empty state are means over any states that are degenerate with them. Those within 0.3 eV can differ, since a flatter band nearby can outweigh that state.", "The d shell of Yb is wide enough to take in part of the neighbours' states, so its weight in the filled states can be too high.", "These states are calculated without spin–orbit coupling, which would split Br 4p and Yb 4f.", "The remaining notes are on the crystal's structure and ground state.", "A real form can lie above another if it is made at high pressure or temperature. DFT can also misrank two forms, as r²SCAN puts rutile above anatase, and hcp Co above bcc.", "r²SCAN binds trivalent Yb too weakly, by about 0.6 eV for each Yb atom beyond its usual error, and divalent YbCl₂ by 0.4, in our tests against measurement.", "r²SCAN puts ytterbium's filled 4f states too high, so the real gap may be much wider than r²SCAN's.", "With spin–orbit coupling a gap in r²SCAN+rVV10 is usually too narrow, so it needn't be nearer the real one than the gap without."], "caution": "Some of these results are doubtful; see the notes after them.", "values": {"filled_shells": {"Yb 5d": {"electrons_per_atom": 1.0, "centre_eV": -5.69, "lower_mark_eV": -6.8, "upper_mark_eV": -4.3}, "Yb 4f": {"electrons_per_atom": 14.0, "centre_eV": -0.07, "lower_mark_eV": -0.1, "upper_mark_eV": 0.0}, "Br 4p": {"electrons_per_atom": 5.3, "centre_eV": -5.35, "lower_mark_eV": -6.7, "upper_mark_eV": -4.3}}, "shares_within_0.3_eV_of_the_valence_band_top_percent": {"Yb 4f": 99}, "shares_within_0.3_eV_of_the_conduction_band_bottom_percent": {"Yb 5d": 8, "Br 4p": 3, "Yb 4f": 1, "the rest": 88}, "shares_of_the_highest_filled_state_percent": {"Yb 4f": 98, "Br 4p": 2}, "shares_of_the_lowest_empty_state_percent": {"Yb 5d": 3, "Yb 4f": 1, "Br 4p": 1, "the rest": 95}}, "structure": {"cell": {"a": 6.985, "b": 13.496, "c": 7.279}, "sites": [["Yb", "8c", 0.223, 0.1097, 0.0517], ["Br", "8c", 0.0068, 0.0346, 0.7316], ["Br", "8c", 0.1615, 0.7039, 0.3918]], "relaxed_in": "r²SCAN+rVV10", "starting_structure": "a calculated one from the Materials Project"}, "ground_state": {"method": "r²SCAN+rVV10", "program": "our DFT code", "energy_above_hull_meV_per_atom": 11, "magnetic_order": "none"}, "notes_on_the_results": {"notes": ["The rest of the states lies in shells that aren't named, such as most elements' outer s, or in no orbital, as between the atoms. At the conduction-band bottom it is so large that the named shells are a poor description. Most metals' empty p shells aren't projected on, so their neighbours' counts and shares take in part of that weight.", "The remaining notes are on the crystal's structure and ground state.", "The crystal lies 11 meV per atom above another structure of this formula, one built by analogy with a form of YbI₂, in space group P-3m1.", "The ground state's band edges weren't searched for again with spin–orbit coupling, so its gap with that may be too wide."]}, "run_times": {"this_property": ["Our DFT code, r²SCAN+rVV10 single point with density of states (24 atoms, 48 k-points, 320-point k-mesh for the density of states): 78 s on 16 vCPUs (AMD EPYC)."]}}